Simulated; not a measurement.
{"formula": "Ca2(OH)2IBr", "space_group": "Cm", "property": "band gap", "method": {"name": "HSE06, without phonons or spin–orbit coupling, but for the values that name the coupling", "program": "dft", "known_error": "In our tests on crystals other than halides to which it gave 4 to 6 eV, HSE06 missed 14 measured band gaps by 0.4 eV on average, nearly always too narrow, and 28 edges of absorption by as much, either way."}, "notes": ["The change that spin–orbit coupling makes to the gap is from HSE06 made self-consistent with it."], "caution": "The crystal's structure or ground state is in some doubt; see the notes after the results.", "structure": {"cell": {"a": 12.087, "b": 4.051, "c": 6.929, "beta": 108.93}, "sites": [["Ca", "2a", 0, 0, 0], ["Ca", "2a", 0.441, 0, 0.5583], ["O", "2a", 0.5535, 0, 0.8974], ["O", "2a", 0.8806, 0, 0.657], ["H", "2a", 0.6372, 0, 0.9256], ["H", "2a", 0.7972, 0, 0.6321], ["I", "2a", 0.309, 0, 0.081], ["Br", "2a", 0.1039, 0, 0.4568]], "relaxed_in": "r²SCAN", "starting_structure": "a calculated one from the Open Quantum Materials Database"}, "values": {"band_gap_eV": 4.88, "gap_type": "direct", "valence_top_at": "Γ", "conduction_bottom_at": "Γ", "least_direct_gap_eV": 4.88, "band_gap_with_spin_orbit_eV": 4.76, "least_direct_gap_with_spin_orbit_eV": 4.76}, "ground_state": {"method": "r²SCAN", "program": "dft", "energy_above_hull_meV_per_atom": 6, "band_gap_eV": 4.44, "band_gap_with_spin_orbit_eV": 4.33, "magnetic_order": "none"}, "notes_on_the_results": {"notes": ["The remaining notes are on the crystal's structure and ground state.", "The crystal's relaxation moved far from the starting structure."]}, "run_times": {"this_property": ["HSE06 single point with band energies, 2 runs (8 atoms): 6 s (30 k-points, bands at 1 k-point) and 8 s (36 k-points, bands at 2 k-points) on 16 vCPUs (AMD EPYC).", "HSE06+SOC single point with band energies (8 atoms, 30 k-points, bands at 1 k-point): 22 s on 16 vCPUs (AMD EPYC).", "Together these used 9.6 vCPU-minutes."]}}